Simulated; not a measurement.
{"formula": "NiS2", "space_group": "Pa-3", "property": "relaxed structure and ground state", "method": {"name": "r²SCAN", "program": "ABINIT 10.8.3", "in_general": "The crystal is relaxed with density functional theory in ABINIT, a plane-wave PAW code, using r²SCAN, a meta-GGA functional, with spin. DFT starts from a learned potential's guess (PET-MAD or PET-OMat) where that lies near the starting structure, and from the starting structure too where the guess goes far. A few collinear magnetic orders are tried wherever a moment survives, and the relaxation keeps the starting symmetry unless such an order lowers it. All this is at 0 K, for perfectly ordered crystals, without zero-point energy, spin–orbit coupling, a Hubbard U or long-range dispersion forces. ABINIT's PAW files are the JTH set, which was made with PBE."}, "values": {"volume_Å3_per_atom": 15.44, "density_g_per_cm3": 4.4, "formation_energy_eV_per_atom": -0.436, "band_gap_eV": 0.56, "least_direct_gap_eV": 0.83, "magnetic_order": "antiferromagnetic", "net_spin_moment_μB_per_formula_unit": 0.0, "largest_atomic_spin_moment_μB": 1.31}, "structure": {"cell": {"a": 5.701}, "sites": [["Ni", "4a", 0, 0, 0], ["S", "8c", 0.3953, 0.3953, 0.3953]], "relaxed_in": "r²SCAN", "starting_structure": "a measured one from the Crystallography Open Database", "before_relaxation": {"space_group": "Pa-3", "cell": {"a": 5.686}, "sites": [["Ni", "4a", 0, 0, 0], ["S", "8c", 0.3948, 0.3948, 0.3948]]}}, "measured": ["Measured at 295 K: a = 5.686 Å (Zeitschrift für Kristallographie 186, 213, 1989; COD 9008392). The relaxed volume is 0.8% larger. In the measured cell, the relaxed fractional coordinates put every atom within 0.01 Å of its measured place."], "notes_on_the_results": {"notes": ["Relaxed NiS₂: space group Pa-3, 12 atoms in the primitive cell, 15.44 Å³ per atom, 4.40 g/cm³", "Neighbours: Ni has 6 S at 2.41 Å [NiS₆ octahedron, angles 86 to 94°]. S has 1 S at 2.07 Å and 3 Ni at 2.41 Å.", "Formation energy: −0.436 eV per atom, from ferromagnetic fcc Ni (space group Fm-3m) and orthorhombic S₈ (space group Fddd).", "Magnetism: antiferromagnetic, with no net moment. Spins are opposed in half of the Ni–Ni pairs at 4.03 Å and in all at 5.70 Å. The moments within atomic spheres, whose radii are about 0.4 of each atom's shortest bond and so grow with it, are Ni ±1.31; S ±0.15 and ±0.05 μB.", "This is the lowest state found from eight collinear starts. On the structure relaxed from parallel spins, rougher runs with fewer k-points give the states these energies in meV per Ni, by the share of Ni–Ni pairs that are opposed: this order (half at 4.04 Å and all at 5.71 Å), −88; 2/3 at 4.04 Å and 1/3 at 5.71 Å, −85; half at 4.04 Å and 2/3 at 5.71 Å, −84; 2/3 at 4.04 Å and none at 5.71 Å, −75; parallel, 0. With each relaxed and with the full k-points, this state lies 87 meV per Ni below parallel spins. The list leaves out further states, from −53 up. In the list, the states at −75 and 0 are metals.", "This order strains the crystal by up to 0.2%, which is averaged out in the structure above.", "Band gap (r²SCAN): 0.56 eV, indirect. The least direct gap is 0.83 eV. That is in the zone of the magnetic cell, which is twice as large as the crystal's primitive cell and folds its bands."]}, "run_times": {"this_calculation": ["ABINIT, r²SCAN single point, 15 runs: from 1.8 min (12 atoms, 128 k-points, light settings) to 81 min (24 atoms, 128 k-points, spin-polarised) on 16 vCPUs, summing to 7.1 h.", "The learned potential PET-OMat, finite-difference Hessian to precondition DFT's relaxation, 4 runs: from 9 s (12 atoms) to 11 s (24 atoms) on 4 vCPUs, summing to 38 s.", "ABINIT, r²SCAN relaxation, 4 runs (spin-polarised): from 20 min (12 atoms, 108 k-points, 4 steps) to 2.5 h (24 atoms, 24 k-points, 6 steps) on 16 vCPUs (AMD EPYC), summing to 5.9 h.", "ABINIT, r²SCAN single point with band energies (24 atoms, 128 k-points, bands at 125 k-points, spin-polarised): 1.8 h on 16 vCPUs (AMD EPYC).", "Together these used 237 vCPU-hours."]}}